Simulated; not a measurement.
{"formula": "CoFeGe2O6", "space_group": "C2/c", "property": "refractive index and optical absorption", "method": {"name": "r²SCAN+U by independent particles, moved to HSE06's gap, without excitons, local fields, phonons or spin–orbit coupling", "program": "dft", "known_error": "We have no test on magnets, and in our tests on 54 other crystals with direct gaps over 1.2 eV, it missed the refractive index measured below the gap by 3% on average."}, "notes": ["In a magnet one shift for all transitions is crude, and those within an ion's own shell, which colour many such crystals, are missing.", "The onsets share the error of HSE06's gap. In our tests on 44 magnetic insulators of 3d metals, HSE06 missed the measured gap, mostly an edge of absorption, by 0.7 eV on average, and was usually too wide.", "The remaining notes are on the crystal's structure and ground state.", "In our tests on oxides, the gap in r²SCAN with a U missed measured ones by 0.5 eV on average, and was about as often too wide as too narrow.", "r²SCAN+U can choose the wrong magnetic order, or give one to a crystal that really has none."], "caution": "Some of these results are doubtful; see the notes after them.", "structure": {"cell": {"a": 9.689, "b": 9.121, "c": 5.178, "beta": 100.49}, "sites": [["Co", "4e", 0, 0.2286, 0.25], ["Fe", "4e", 0, 0.5904, 0.25], ["Ge", "8f", 0.1976, 0.0937, 0.7855], ["O", "8f", 0.1156, 0.2413, 0.6168], ["O", "8f", 0.1194, 0.4071, 0.1411], ["O", "8f", 0.1393, 0.0671, 0.0937]], "relaxed_in": "r²SCAN+U (U = 2.3 eV on Co and 2.5 eV on Fe)", "starting_structure": "a calculated one from the Alexandria database"}, "values": {"refractive_index_at_long_wavelengths": 1.94, "electronic_permittivity": 3.75, "refractive_index_at_589_nm": 1.99, "refractive_index_at_589_nm_by_polarisation": {"at 34° from a": 1.97, "along b": 1.98, "at 44° from c": 2.03}, "birefringence_at_long_wavelengths": 0.054, "birefringence_at_589_nm": 0.066, "abbe_number": null, "onset_of_direct_absorption_at_1_per_μm_eV": 2.7, "onset_above_band_gap_eV": 1.1, "onset_of_direct_absorption_at_10_per_μm_eV": 4.66, "direct_absorption_at_589_nm_per_μm": 0.081, "efficiency_of_an_ideal_solar_cell_0.5_μm_thick_by_direct_absorption_percent": 5.6}, "ground_state": {"method": "r²SCAN+U", "program": "dft", "energy_above_hull_meV_per_atom": 14, "magnetic_order": "antiferromagnetic"}, "notes_on_the_results": {"notes": ["Every transition is moved up by 0.51 eV, which makes the least direct gap 1.61 eV, as in HSE06. That is also its band gap.", "The transition across r²SCAN+U's least direct gap is forbidden or nearly so: its Kane energy 2|p|²/m is under 0.01 eV. The first transition at that point whose mean Kane energy is 1 eV or more lies 2.52 eV higher.", "Direct absorption that is under 1 per μm, but can still matter in a thick piece, begins at the least direct gap of 1.61 eV.", "Some polarisation reaches 1 per μm at 2.68 eV, and at 2.85 eV all of them do, a spread of 0.17 eV. The first polarisation lies along b and the last along a, 90° apart.", "Up to 9 eV, the mean ε₂, smoothed by 0.1 eV, has a peak of 0.21 at 2.8 eV.", "Light of 589 nm lies above the direct gap, so the index there is the real part of a complex one, which we haven't tested and which can change fast with the wavelength. The mean index rises by 0.0480 from 656 to 486 nm, for an Abbe number of 20.7, which doesn't count, since the crystal absorbs at or near those wavelengths.", "Sunlight (AM1.5G) offers 25.2 mA/cm² above the band gap of 1.61 eV, of which a film 500 nm thick on a mirror, with no reflection at its front, absorbs 4.8. With only the radiative loss of a perfect absorber with that gap, a film's efficiency would be 5.6%."]}, "run_times": {"this_property": ["HSE06 single point with band energies (40 atoms, 16 k-points, bands at 4 k-points, spin-polarised): 80 s on 32 vCPUs (AMD EPYC).", "r²SCAN+U single point with independent-particle optics (40 atoms, 96 k-points, 338 bands, k·p interpolation between the k-points, spin-polarised): 6.1 min on 16 vCPUs (AMD EPYC).", "r²SCAN+U single point with independent-particle optics (40 atoms, 96 k-points, 1 k-point for the optics, 89 empty bands, spin-polarised): 1.9 min on 16 vCPUs (AMD EPYC).", "Together these used 2.8 vCPU-hours."]}}